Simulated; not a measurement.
{"formula": "ScHfN2", "space_group": "P4/mmm", "property": "orbital make-up of the electronic states", "method": {"name": "r²SCAN, with Löwdin's projections of the states", "program": "our DFT code", "known_error": "In our tests on 61 crystals, our DFT code and VASP agreed within 0.05 eV on a centre and 1 point on a share nine times in ten, but another choice of orbitals often changes a share by 10 to 60% of itself, and typically moves a centre by 0.1 eV, or by 0.3 for an early metal's d and 0.7 for a metal's p."}, "notes": ["Our DFT code projects the states on free atoms' orbitals, made orthogonal by Löwdin's method, and our own script averages over energy, so counts and shares are approximate.", "A shell's centre is the mean energy of the middle 80% of its filled states, over all its element's atoms, and its marks are the means around their 10% and 90% points. Its count includes its share of the bonds, so a formally empty shell has one too.", "What a shell has below the lowest energy that is counted, as in the 2s bands of N, O and F, is left out, so its count can be short.", "Energies are from the Fermi level, and states are counted down to −12 eV. A shell may have gaps between its marks, so its centre is a mean and needn't be a level. Weight in a distant band can pull a mark far out, and the centre too.", "Densities of states are of both spins, and are converged to about 5%, except beside narrow peaks and in dips. Those at the Fermi level are averaged over about 0.1 eV, so beside a steep edge they take in its tail.", "The rest of the states lies in shells that aren't named, such as most elements' outer s, or in no orbital, as between the atoms. Most metals' empty p shells aren't projected on, so their neighbours' counts and shares take in part of that weight.", "The d shell of Sc is wide enough to take in part of the neighbours' states, so its weight in the filled states and at the Fermi level can be too high.", "These states are calculated without spin–orbit coupling, which would split Hf 5d."], "values": {"filled_shells": {"Sc 3d": {"electrons_per_atom": 1.5, "centre_eV": -4.3, "lower_mark_eV": -6.5, "upper_mark_eV": -0.8}, "Hf 5d": {"electrons_per_atom": 2.3, "centre_eV": -4.73, "lower_mark_eV": -6.9, "upper_mark_eV": -0.8}, "N 2p": {"electrons_per_atom": 4.2, "centre_eV": -5.07, "lower_mark_eV": -6.8, "upper_mark_eV": -3.6}}, "states_at_the_fermi_level_per_eV_per_atom": 0.21, "mean_states_per_eV_per_atom_in_ranges_from_the_fermi_level": {"−1.5 to 0 eV": 0.14, "−0.3 to 0 eV": 0.18, "0 to 0.3 eV": 0.23, "0 to 1.5 eV": 0.31}, "shares_at_the_fermi_level_percent": {"Hf 5d": 43, "Sc 3d": 37, "N 2p": 17, "the rest": 3}, "states_at_the_fermi_level_per_eV_per_atom_of_its_element": {"Sc 3d": 0.31, "Hf 5d": 0.36, "N 2p": 0.071}}, "structure": {"cell": {"a": 3.187, "c": 4.494}, "sites": [["Sc", "1a", 0, 0, 0], ["Hf", "1d", 0.5, 0.5, 0.5], ["N", "1b", 0, 0, 0.5], ["N", "1c", 0.5, 0.5, 0]], "relaxed_in": "r²SCAN", "starting_structure": "a calculated one from the Open Quantum Materials Database"}, "ground_state": {"method": "r²SCAN", "program": "our DFT code", "energy_above_hull_meV_per_atom": 0, "magnetic_order": "none"}, "notes_on_the_results": {"notes": ["Within 1.5 eV of the Fermi level the density of states, per eV and atom and averaged over about 0.1 eV, is highest (0.41) at the upper end of that range. Within 1.5 eV of the Fermi level it is lowest (0.081) at the lower end of that range."]}, "run_times": {"this_property": ["Our DFT code, r²SCAN single point with density of states (4 atoms, 968 k-points, 6,615-point k-mesh for the density of states): 14 s on 4 vCPUs (AMD EPYC)."]}}